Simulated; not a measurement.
{"formula": "Ba2CaUO6", "space_group": "C2/m", "property": "point defect", "of": {"defect": "V on U's site"}, "method": {"name": "r²SCAN supercell at one k-point, searched from several starting structures in PBEsol, relaxed in VASP, given its energies by single points in our DFT code, corrected for its size, and set against HSE06's band edges", "program": "VASP 6.6.1 for the supercells' structures, with our DFT code for their energies, our DFT code for the band edges and the permittivity, and pydefect 0.10.1 for the correction", "known_error": "Twenty-nine levels of Ti to Cu, nearly all in tetrahedral semiconductors, were 0.2 eV from measured ones on average, but both in gaps of over 3.5 eV were 0.8 too high; formation energies were 0.5 eV off for Schottky and Frenkel pairs, nearly all in halides, and a like calculation of neutral oxygen vacancies was 0.8 eV off. All those tests but the oxygen vacancies' had VASP's energies for the supercells, and not our DFT code's. The cells weren't relaxed again in our DFT code, which would usually change the energies only slightly."}, "notes": ["Charges from +3 to −1 were calculated, in a supercell of 60 atoms whose images lie 10.6 Å apart. There, at one mean-value k-point, away from Γ, VASP relaxed 25 defect structures with PBEsol, and then, with r²SCAN, the best at each charge that the defect held. A relaxation stops, often at its first step in the second functional, once it is predicted to gain under 4 meV more in the first or 8 meV in the second, and that gain is counted. One that runs out of steps may have up to 50 meV left. The size correction (after Kumagai and Oba) uses a static permittivity of 14.0 to 19.5 by axis.", "This V has no valence electron left to give once the defect's charge is −1, so at +1 the further holes are on the host's atoms. Only the nearest neighbours are listed, so longer bonds may be left out. HSE06 often makes so wide a gap too narrow, by a few tenths of an eV or, in the widest, by over 2 eV, so levels may lie further from one edge or both than is given, and one just inside the true gap may be missed. The edges' error also passes into the formation energies of charged states, and of those with a shallow or localised carrier.", "The remaining notes are on the crystal's structure and ground state.", "Where empty 5f levels set the gap, that in r²SCAN can be far narrower than a hybrid functional's, and we haven't tested it against measurement.", "With spin–orbit coupling a gap in r²SCAN is usually too narrow, so it needn't be nearer the real one than the gap without."], "caution": "Some of these results are doubtful; see the notes after them.", "structure": {"cell": {"a": 10.617, "b": 6.117, "c": 6.193, "beta": 125.52}, "sites": [["Ba", "4i", 0.2502, 0, 0.7431], ["Ca", "2a", 0, 0, 0], ["U", "2d", 0, 0.5, 0.5], ["O", "4i", 0.2652, 0, 0.1902], ["O", "8j", 0.0413, 0.2621, 0.3063]], "relaxed_in": "r²SCAN", "starting_structure": "a calculated one from the Alexandria database"}, "values": {"host_band_gap_eV": 4.11, "stable_charges": [2, 1, -1], "transition_levels": [{"charges": "+2/+1", "above_valence_band_eV": 0.88, "below_conduction_band_eV": 3.24}, {"charges": "+1/-1", "above_valence_band_eV": 1.43, "below_conduction_band_eV": 2.68}], "formation_energy_with_fermi_level_at_valence_band_top_eV": {"+2": -0.2, "+1": 0.68, "0": 2.33, "-1": 3.55}, "formation_energy_with_fermi_level_in_mid_gap_eV": 1.49, "growth_for_these_energies": {"favours_the_defect": "most", "chemical_potentials_from_elements_at_0_K_eV": {"V": -9.42, "U": -13.16}, "in_equilibrium_with": ["O₂ gas at 1000 K and 1 bar", "solid CaO from the Materials Project", "solid BaO from the Materials Project", "solid Ba₃V₂O₈ from the Materials Project"]}, "unpaired_electrons": {"+2": 1, "+1": 0, "-1": 0}}, "ground_state": {"method": "r²SCAN", "program": "our DFT code", "energy_above_hull_meV_per_atom": 0, "magnetic_order": "none"}, "notes_on_the_results": {"notes": ["Those differ slightly, which adds to the error of any difference between the runs, and can by itself fail a check.", "Aligned by the mean electrostatic potential, HSE06's valence-band top lies 0.77 eV below r²SCAN's, and its conduction-band bottom 0.90 eV above r²SCAN's, whose gap is 2.44 eV with the supercell's settings. These values leave out spin–orbit coupling, which narrows the ground state's gap by 0.29 eV. Unless it is said below, a deep level stays put while those edges move, so its depth changes by that edge's shift.", "The formation energies and levels are from single points in our DFT code with r²SCAN, at the same k-point, on the structures that VASP relaxed: the perfect cell's and the defect's at charges of +3, +2, +1, 0 and −1. The elements' energies are our DFT code's too, as the chemical potentials are. The structures, the spins, the orbitals that decide which states count and the relaxation that follows a capture are VASP's. So are r²SCAN's own gap and band edges above.", "The level (+1/−1) takes more than one electron at once (negative U), and there the charge 0 lies 0.22 eV higher.", "At a charge of −1, it has 6 O at 1.90 to 1.94 Å, where U had 6 O at 2.09 Å. At a charge of +1, it has 5 O at 1.75 to 1.98 Å, where U had 6 O at 2.09 Å (of which 1 O is now 2.29 Å away), and lies 0.4 Å off the site, and one O atom has moved 1.2 Å off its site, and two O have formed a bond of 1.50 Å. At a charge of +2, with one unpaired electron and 74% of the atoms' spin on two O, it has 5 O at 1.72 to 2.03 Å, where U had 6 O at 2.09 Å (of which 1 O is now 2.56 Å away), and lies 0.5 Å off the site, and one O atom has moved 1.5 Å off its site, and two O have formed a bond of 1.37 Å.", "The following capture's numbers are only for information, and aren't settled, since its level may in truth be shallow. At a charge of 0 the defect can capture an electron from the conduction-band bottom, which frees 2.90 eV. The atoms then move, by 3.4 amu^½ Å in mass-weighted distance, and give 1.02 eV to phonons, so the emission peaks at 1.88 eV. Of that relaxation, 0.37 eV is the correction for the cell's size, mostly for the ions' polarisation beyond it. The motion and its forces are only those within the cell. By the forces that set off that motion, the phonons' mean energy is 51 meV. That makes the band 0.54 eV wide at half its height in the cold, and 0.62 eV at 300 K. The classical barrier to capture and the Huang–Rhys factor are too sensitive to the small forces that were left on the initial structure to be given. Any error in HSE06's gap passes into these energies. This capture is at the level (0/−1), 1.22 eV above the valence-band top and 2.90 eV below the conduction-band bottom. That isn't among the levels above, since the state at a charge of 0 misses being stable by 0.22 eV where it comes nearest. In that state, with one unpaired electron and 61% of the atoms' spin on one O, it has 6 O at 1.79 to 2.10 Å, where U had 6 O at 2.09 Å. Stiff modes rule the phonons' mean energy, so a Huang–Rhys factor made from it would be a lower bound. This isn't the light of a transition within V's own d or f shells, which wasn't calculated. The electron is taken from its band's edge, though by this method it first traps itself in this crystal, by 0.79 eV, which would lower the zero-phonon line by as much. In our tests in GaN, this method's emission peaks were 0.15 to 0.9 eV too low.", "Where V has a partly filled d or f shell, its levels are less sure, since r²SCAN misplaces such a shell. Much of the conduction-band bottom lies on U, whose 5f levels r²SCAN misplaces, so the defect's levels are less sure than usual.", "With the Fermi level at the valence-band top, the formation energy is 1.12 eV at a charge of +3. By these runs that charge is never stable, and in a larger cell the defect may not keep it.", "O₂ is taken as no richer than at 1000 K and 1 bar, and all else is at 0 K. With the Fermi level less than 0.10 eV above the valence-band top, or less than 0.57 eV below the conduction-band bottom, its energy is below zero, so it would form until it had pushed the Fermi level back.", "Another form of this crystal is 1 meV per atom lower, so this one may be unstable to a distortion that this supercell can't hold."]}, "run_times": {"this_property": ["Our DFT code, r²SCAN single point (10 atoms, 60 k-points): 7 s on 4 vCPUs (Intel Xeon).", "Our DFT code, HSE06 single point with band energies (10 atoms, 60 k-points, bands at 7 k-points): 62 s on 16 vCPUs (Intel Xeon).", "Our DFT code, r²SCAN single point with band energies (10 atoms, 5×5×5 k-mesh, bands at 4 k-points): 13 s on 4 vCPUs (Intel Xeon).", "Our DFT code, r²SCAN DFPT Γ-point phonons, permittivity and Born charges with their ground state (10 atoms, 108 k-points, 288-point k-mesh for the field's response in a reduced basis, 768-point k-mesh for the sum of the electric susceptibility): 11 min on 16 vCPUs (Intel Xeon).", "pydefect, finite-size charge corrections, 27 runs: 2 to 6 s each on 4 vCPUs (AMD EPYC), summing to 76 s.", "Our DFT code, r²SCAN single point, 6 runs (60 atoms, 1 k-point): from 41 s to 4.4 min (spin-polarised) on 4 vCPUs (Intel Xeon), summing to 13 min.", "Its runs, timed or not, include those on the perfect crystal, and any on an element, but not those behind its hull of competing phases."]}}